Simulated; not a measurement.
{"formula": "Mn2Cr3O12", "space_group": "P2_1/c", "property": "band gap", "method": {"name": "HSE06, without phonons or spin–orbit coupling", "program": "dft", "known_error": "In our tests on 44 magnetic insulators of 3d metals, HSE06 missed the measured gap, mostly an edge of absorption, by 0.7 eV on average, and was usually too wide."}, "notes": ["Whether the gap is direct is judged in the zone of the magnetic cell, which is twice as large as the crystal's primitive cell and folds its bands.", "The remaining notes are on the crystal's structure and ground state.", "r²SCAN+U can choose the wrong magnetic order, or give one to a crystal that really has none."], "values": {"band_gap_eV": 2.38, "gap_type": "direct", "least_direct_gap_eV": 2.38, "sizes_of_the_largest_moments_within_atomic_spheres_μB": {"Mn": 3.24, "Cr": 0.1}}, "structure": {"cell": {"a": 8.825, "b": 8.979, "c": 14.661, "beta": 125.59}, "sites": [["Mn", "4e", 0.1256, 0.0333, 0.379], ["Mn", "4e", 0.3754, 0.0262, 0.1186], ["Cr", "4e", 0.0161, 0.6169, 0.639], ["Cr", "4e", 0.2647, 0.1232, 0.6495], ["Cr", "4e", 0.4374, 0.7473, 0.9876], ["O", "4e", 0.0108, 0.714, 0.1821], ["O", "4e", 0.1047, 0.003, 0.2437], ["O", "4e", 0.1359, 0.0806, 0.69], ["O", "4e", 0.1548, 0.0745, 0.5175], ["O", "4e", 0.1448, 0.6139, 0.5946], ["O", "4e", 0.2001, 0.0686, 0.962], ["O", "4e", 0.2386, 0.6541, 0.9315], ["O", "4e", 0.2983, 0.1938, 0.1611], ["O", "4e", 0.3886, 0.1342, 0.4528], ["O", "4e", 0.4651, 0.0311, 0.7259], ["O", "4e", 0.4307, 0.6618, 0.3898], ["O", "4e", 0.4651, 0.6395, 0.5864]], "relaxed_in": "r²SCAN+U (U = 1.7 eV on Mn and 1 eV on Cr)", "starting_structure": "a calculated one from the Materials Project"}, "ground_state": {"method": "r²SCAN+U", "program": "dft", "energy_above_hull_meV_per_atom": 35, "band_gap_eV": 1.15, "magnetic_order": "antiferromagnetic"}, "run_times": {"this_property": ["HSE06 single point with band energies (136 atoms, 4 k-points, bands at 2 k-points, spin-polarised): 8.9 min on 32 vCPUs (Intel Xeon)."]}}